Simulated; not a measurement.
{"formula": "Sc2GaAl3", "space_group": "Pmm2", "property": "Bader charges", "method": {"name": "r²SCAN, with Bader's analysis of the density", "program": "our DFT code", "known_error": "In our tests on over 100 crystals, our DFT code's and VASP's mean charges of an element differed by 0.01 e in the median, and by about 0.3 e at most, in perchlorates, where our DFT code's match a calculation with all the electrons."}, "notes": ["Sites are numbered by element in the order of the structure's list, and are given only where an element's atoms differ by 0.05 e or more.", "A Bader charge is not an oxidation state: in a salt it's usually smaller, and in an alloy it also counts how the atoms share the space.", "Our own script averages the atoms' charges, and gives any maximum of the density on a bond between two like atoms of a non-metal or metalloid to those atoms.", "Electrons between the atoms, as in an electride, count as an atom's unless the density has a maximum there."], "structure": {"cell": {"a": 3.195, "b": 4.406, "c": 7.653}, "sites": [["Sc", "1a", 0, 0, 0], ["Sc", "1b", 0, 0.5, 0.4982], ["Ga", "1c", 0.5, 0, 0.3329], ["Al", "1c", 0.5, 0, 0.6636], ["Al", "1d", 0.5, 0.5, 0.1676], ["Al", "1d", 0.5, 0.5, 0.8321]], "relaxed_in": "r²SCAN", "starting_structure": "a calculated one from the Alexandria database"}, "values": {"mean_charges_e": {"Sc": 1.35, "Ga": -1.83, "Al": -0.29}, "charges_of_unlike_sites_e": {"Al1": -0.28, "Al2": 0.09, "Al3": -0.68}, "mean_basin_volumes_Å3": {"Sc": 12.2, "Ga": 26.2, "Al": 19.1}}, "ground_state": {"method": "r²SCAN", "program": "our DFT code", "energy_above_hull_meV_per_atom": 34, "magnetic_order": "none"}, "run_times": {"this_property": ["Our DFT code, r²SCAN single point with Bader charges (6 atoms, 840 k-points): 28 s on 4 vCPUs (AMD EPYC)."]}}